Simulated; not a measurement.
{"formula": "HgSe", "space_group": "F-43m", "property": "relaxed structure and ground state", "method": {"name": "r²SCAN-L", "program": "VASP 6.6.1", "in_general": "The crystal is relaxed with density functional theory in VASP, a plane-wave PAW code, using r²SCAN-L, a meta-GGA functional that takes the density's Laplacian in place of the orbitals' kinetic energy, with spin. DFT starts from a learned potential's guess (PET-MAD or PET-OMat) where that lies near the starting structure, and from the starting structure too where the guess goes far. A few collinear magnetic orders are tried wherever a moment survives, and the relaxation keeps the starting symmetry unless such an order lowers it. All this is at 0 K, for perfectly ordered crystals, without zero-point energy, spin–orbit coupling, a Hubbard U or long-range dispersion forces. VASP gives the energies, forces and stresses, and our own optimiser moves the atoms and the cell, with the stress corrected for the finite cutoff. With moments it converges badly in VASP at these settings. In our tests on 16 small magnets a tenth of its runs failed, and only four crystals had a result after four or more hours on 16 CPUs. Four elements that it doesn't take here converged in it to energies that seem too low by over 0.1 eV per atom, and a compound could do the same.", "caveats": ["In our tests this functional took one or more elements, which it isn't run on, to energies that seem too low by over 0.1 eV per atom. A compound could do the same."]}, "structure": {"cell": {"a": 6.237}, "sites": [["Hg", "4a", 0, 0, 0], ["Se", "4c", 0.25, 0.25, 0.25]], "relaxed_in": "r²SCAN-L", "starting_structure": "a measured one from the Crystallography Open Database", "before_relaxation": {"space_group": "F-43m", "cell": {"a": 6.072}, "sites": [["Hg", "4a", 0, 0, 0], ["Se", "4c", 0.25, 0.25, 0.25]]}}, "values": {"volume_Å3_per_atom": 30.33, "density_g_per_cm3": 7.65, "formation_energy_eV_per_atom": -0.194, "band_gap_eV": 0.0, "magnetic_order": "none"}, "measured": ["Measured at an unlisted temperature: a = 6.084 Å (Earley, American Mineralogist 35, 337, 1950; COD 9000047). The relaxed volume is 7.7% larger.", "The calculation began from the structure of COD 1538962 (Inorganic Materials (USSR) 25, 198, 1989)."], "notes_on_the_results": {"notes": ["Relaxed HgSe: space group F-43m, 2 atoms in the primitive cell, 30.33 Å³ per atom, 7.65 g/cm³", "Neighbours: Hg has 4 Se at 2.70 Å [HgSe₄ tetrahedron]. Se has 4 Hg at 2.70 Å.", "Formation energy: −0.194 eV per atom, from fcc Hg (space group Fm-3m, not its usual form) and trigonal Se (space group P3_121).", "Magnetism: no moments. No lower state came from starting with parallel spins.", "Band gap (r²SCAN-L): none, or under 0.05 eV, as the valence and conduction bands touch or nearly do. The density of states at the Fermi level, averaged over about 0.1 eV, is under 0.02 per eV per atom."]}, "run_times": {"this_calculation": ["VASP, r²SCAN-L single point, 3 runs (2 atoms, light settings): from 26 s (9×9×9 k-mesh) to 53 s (9×9×9 k-mesh, spin-polarised) on 4 vCPUs, summing to 1.9 min.", "The learned potential PET-OMat, finite-difference Hessian to precondition DFT's relaxation, 2 runs (2 atoms): 9 s each on 4 vCPUs (AMD EPYC).", "VASP, r²SCAN-L relaxation, 2 runs (2 atoms): 3.9 min (9×9×9 k-mesh, 2 steps) and 24 min (12×12×12 k-mesh, 5 steps) on 4 vCPUs (AMD EPYC).", "VASP, r²SCAN-L single point with band energies (2 atoms, 9×9×9 k-mesh, bands at 302 k-points): 2.1 min on 4 vCPUs (Intel Xeon).", "Together these used 2.1 vCPU-hours."]}}